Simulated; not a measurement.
{"formula": "Zr2Pt2Zn3", "space_group": "C2/m", "property": "optical response and colour of a metal", "method": {"name": "r²SCAN", "program": "dft", "known_error": "In our tests on 21 metals, its reflectance near 633 nm missed the measured one by 4 percentage points in the median, but by 19 to 28 in copper, TiN and AuAl₂, and in an earlier test by 38 in VN."}, "notes": ["The spectrum is that of independent particles, without local fields or spin–orbit coupling. The free electrons' damping isn't calculated, but taken as 0.1 eV. The transitions between bands are smeared by 0.1 eV, and their lifetimes, which would smooth peaks and dips, are left out.", "A reflectance is a flat surface's at normal incidence, and the colour is that of its mirror reflection in daylight. They and ε are means over polarisations. The film is free-standing and has that mean ε, and the sunlight is AM1.5G. The sphere is far smaller than the wavelength, and a value for a range is a mean over photon energy.", "The lowest plasmon is taken as the first energy at which ε₁ rises through zero with an ε₂ under 2, or under 5 if that zero is sharp. The strongest peak of energy loss can lie far higher. Over 8 eV ε₁ often grazes zero, so the plasmon can be many eV wide, and another zero could have counted. Its energy hasn't been tested against measurement."], "values": {"unscreened_plasma_energy_of_free_electrons_eV": 4.32, "least_unscreened_plasma_energy_over_polarisations_eV": 3.7, "polarisation_of_plasmon_and_onset": "in the direction in which the crystal conducts best", "lowest_plasmon_eV": 13.96, "interband_onset_eV": null, "reflectance_percent": {"450 nm": 46, "550 nm": 50, "633 nm": 54, "650 nm": 55}, "permittivity_at_633_nm": {"ε1": -2.9, "ε2": 19}, "interband_ε2": {"0.5 eV": 42, "0.75 eV": 30, "1 eV": 27, "1.25 eV": 26, "1.5 eV": 27, "2 eV": 18, "3 eV": 13, "5 eV": 10}, "plasmonic_quality_−ε1/ε2_at_633_nm": 0.16, "colour_CIELAB": {"L*": 77, "a*": 1, "b*": 5, "C*": 5}, "sunlight_absorbed_by_an_opaque_piece_percent": 43, "daylight_through_a_10_nm_film_percent": 27, "width_of_hyperbolic_range_eV": 0.0, "absorption_of_a_small_sphere_in_water_um2_per_um3": {"400 to 700 nm": 17, "700 to 1350 nm": 5.4}, "mean_interband_ε2_from_800_to_2500_nm": 29}, "structure": {"cell": {"a": 9.339, "b": 4.279, "c": 6.308, "beta": 110.23}, "sites": [["Zr", "4i", 0.3507, 0, 0.2336], ["Pt", "4i", 0.3498, 0, 0.7988], ["Zn", "2a", 0, 0, 0], ["Zn", "4i", 0.1102, 0, 0.4348]], "relaxed_in": "r²SCAN", "starting_structure": "a calculated one from the Alexandria database"}, "ground_state": {"method": "r²SCAN", "program": "dft", "energy_above_hull_meV_per_atom": 16, "magnetic_order": "none"}, "notes_on_the_results": {"notes": ["The free electrons' plasma energy is 4.32 eV (5.0 along b, 4.2 at 25° from c and 3.7 at 45° from a). The plasmon is given for light polarised in the direction in which the crystal conducts best. That polarisation's ε₁ first rises through zero at 2.00 eV, but with an ε₂ of 14 that is too damped to count as a plasmon. The lowest zero that is sharp, or has little loss, is the plasmon at 13.96 eV.", "For light polarised in the direction in which the crystal conducts best, the ε₂ of the transitions between bands is already over 1 at 0.3 eV, the lowest energy that is looked at, so no onset is given. A clear window, in which it stays under 1 just above the plasmon, is looked for only where the plasmon lies under 5 eV.", "At 633 nm, by axis, ε is −9.2 + 24i at 35° from c, −0.46 + 14i along b and 0.80 + 18i at 14° from a. Depending on the polarisation, the reflectance runs from 48 to 63%, a contrast of 15 points.", "The absorption of a small sphere of it in water has no strong, clear peak between 0.5 and 5 eV, but rises to 45 μm² per μm³ by 5 eV. The sphere's plasmon needs ε₁ near −3.5 and a small ε₂.", "From 1.91 eV to 3.73 eV, ε₁ is negative for one polarisation and positive for another, and that is the widest of several such stretches. But to count as hyperbolic it has to be larger in size than ε₂ in both, and no such range is 0.05 eV wide. Within that stretch it comes nearest at 2.61 eV, where ε is −4.8 + 14i at 39° from a and 3.9 + 12i at 19° from c."]}, "run_times": {"this_property": ["r²SCAN single point with independent-particle optics (7 atoms, 480 k-points, 240-point k-mesh for the optics, 105 bands, k·p interpolation between the k-points): 97 s on 4 vCPUs (AMD EPYC)."]}}